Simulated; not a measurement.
{"formula": "NiGa", "space_group": "Pm-3m", "property": "electron–phonon coupling and superconductivity", "method": {"name": "Harmonic phonons and their coupling to the electrons by linear response in r²SCAN, without spin–orbit coupling, and then the isotropic Eliashberg equations, with an assumed μ* of 0.13, the conventional value (arXiv:cond-mat/9604124), which we take at the phonons' root mean square energy", "program": "dft", "known_error": "In our tests on 39 superconductors it gave 0.3 to 5.5 times the measured transition temperature, and typically 1.3 times, on 20 its λ was typically 1.5 times the value inferred from experiment, and a few metals that hardly superconduct, or don't, got transitions of up to 12 K."}, "notes": ["The mesh of phonons stands for a supercell 12 Å wide. The electrons' smearing of 0.4 eV, with which the phonons were calculated, can hide a weak charge-density wave. For the sums over the Fermi surface, the phonons and their coupling were interpolated onto a much denser mesh.", "In our test, V and two compounds of Ni got three to five times their measured transitions, and other crystals that are rich in V, Cr or Ni may too.", "Our own script gets the gap at 0 K, which is Δ and not 2Δ, from the isotropic transition by Mitrović's fit, the coherence length from that gap, and the penetration depth from λ and the plasma energy, as means over directions for a crystal without defects.", "The remaining notes are on the crystal's structure and ground state.", "A real form can lie above another if it is made at high pressure or temperature. DFT can also misrank two forms, as r²SCAN puts rutile above anatase, and hcp Co above bcc."], "caution": "Some of these results are doubtful; see the notes after them.", "values": {"electron_phonon_coupling_lambda": 0.48, "lambda_by_the_element_that_moves": {"Ni": 0.3, "Ga": 0.18}, "three_lowest_branches_share_of_lambda_percent": 84, "most_strongly_coupled_share_of_the_zone_that_gives_half_of_lambda_percent": 32, "superconducting_temperature_K": 0.76, "superconducting_temperature_at_other_mu_star_K": {"0.10": 1.4, "0.16": 0.37}, "superconducting_temperature_anisotropic_K": 1.3, "superconducting_temperature_by_mcmillans_formula_K": 0.87, "superconducting_temperature_by_allen_and_dynes_formula_K": 0.89, "superconducting_gap_meV": 0.12, "gap_spread_percent": 120, "london_penetration_depth_nm": 32, "coherence_length_nm": 960, "sommerfeld_coefficient_with_phonon_enhancement_mJ_per_K2_per_mol_of_formula_units": 2.8, "states_of_both_spins_at_fermi_level_per_eV_per_atom": 0.4, "plasma_energy_eV": 7.4, "root_mean_square_fermi_speed_1e6_m_per_s": 0.79, "coupling_weighted_logarithmic_mean_phonon_energy_meV": 13, "coupling_weighted_root_mean_square_phonon_energy_meV": 15, "lambda_times_mean_square_phonon_energy_meV2": 110, "phonon_energy_below_which_half_of_lambda_lies_meV": 13, "highest_phonon_energy_meV": 31}, "structure": {"cell": {"a": 2.878}, "sites": [["Ni", "1a", 0, 0, 0], ["Ga", "1b", 0.5, 0.5, 0.5]], "relaxed_in": "r²SCAN", "starting_structure": "a measured one from the Crystallography Open Database"}, "ground_state": {"method": "r²SCAN", "program": "dft", "energy_above_hull_meV_per_atom": 41, "magnetic_order": "none"}, "notes_on_the_results": {"notes": ["The anisotropic transition temperature is from equations that let the gap vary over the Fermi surface, and follow the density of states away from the Fermi level. At a quarter of that temperature, the middle 90% of the states at the Fermi level have gaps of 0.05 to 0.24 meV, a spread of 117% of their mean.", "With an eighth of the points on the mesh for the Fermi surface, λ comes out within 1%, and the transition within 0.1 K. The full mesh's density of states is within 3% of the converged one. The phonons' own mesh wasn't refined. At q = (0.5, 0, 0) and q = (0.5, 0.5, 0) in the reciprocal axes of the cell that is given, where a distortion would double the primitive cell, the phonons are merely interpolated, so an instability there could be missed.", "The remaining notes are on the crystal's structure and ground state.", "The crystal lies 41 meV per atom above another structure of this formula, one built by analogy with a form of NiIn, in space group P6/mmm."]}, "run_times": {"this_property": ["r²SCAN single point (2 atoms, 500 k-points): 3 s on 4 vCPUs (AMD EPYC).", "r²SCAN relaxation, 2 runs (2 atoms): 6 s (3,456 k-points, 4 steps) and 7 s (8,192 k-points, 2 steps) on 4 vCPUs (AMD EPYC).", "r²SCAN DFPT electron–phonon coupling with its ground state, Boltzmann resistivity and Eliashberg equations (2 atoms, 1,458 k-points, 54-point q-mesh, 27,648-point fine k- and q-mesh): 2.5 min on 16 vCPUs (AMD EPYC).", "Together these used 42 vCPU-minutes."]}}